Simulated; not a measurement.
{"property": "capture of carriers at a defect's level", "host": "monoclinic HfO₂", "formula": "HfO2", "space_group": "P2_1/c", "defect": "F on a site of O next to an interstitial H", "symbol": "F_O–H_i", "level": "(-1/-2)", "lies_on": "site 2 of O's 2 kinds (3 Hf at a mean 2.08 Å in the crystal)", "method": "Every value is calculated by DFT, and not measured, in our plane-wave PAW DFT code. Each is under its method's name: the screened hybrid HSE06; DD-r²SCAN, which is r²SCAN with a share of 1/ε∞ = 0.22 of unscreened exact exchange; the middle-range hybrid HISS; or plain r²SCAN, whose gap is too narrow. The cell has 144 sites, on r²SCAN's lattice, with one mean-value k-point and smooth cutoffs centred on 510 eV (HSE06 and HISS) and 570 eV (DD-r²SCAN and r²SCAN). Each charge's start came from a search of many sites, shapes and spins in r²SCAN and HSE06, on an earlier build. HSE06 relaxed those starts. To find two states that a downhill path joins, one charge's structure is then given the other charge and relaxed. Each method relaxed both states at those spins, and followed each along the line through the minima, with closed shells kept unpolarised. Lower electronic states were searched for at both minima's structures, and not at the other points. The points take a looser SCF tolerance than the default, which moved a test's energy by under 0.2 meV. Where the carrier leaves its orbital on the defect, the difference of the two curves is extended as a straight line. Levels have Kumagai and Oba's correction (Phys. Rev. B 89, 195205), and count from that method's own band edges. The ions beyond the cell are added, as a second vibration that a point charge displaces, to the relaxation energies, Huang–Rhys factors, light, barriers and cross-sections. Cross-sections follow Alkauskas, Yan and Van de Walle (Phys. Rev. B 90, 075202), on each method's anharmonic curves. All take HSE06's electron–phonon coupling with the bands within 26 meV of the edge, uncorrected for the cell's charge, and a point charge's Sommerfeld factor at HSE06's harmonic mean mass. That analysis is by our own code. There is no spin–orbit coupling, dispersion term, vibrational entropy or narrowing of the gap by vibrations.", "lab_check": {"result": "This kind missed most of the marks that were set before it was compared with measurements. Only its levels passed. The figures are HSE06's, mostly for Si, Ge and GaN, and no gate oxide or silicon nitride was checked.", "levels": "Passed in HSE06 and DD-r²SCAN, and missed in the other two. 55 of 57 were found, and missed by 0.13 eV on average (10% of the gap), and by up to 0.67. DD-r²SCAN's missed by 0.13, HISS's by 0.18 and r²SCAN's by 0.28. Differences within a host missed by 0.14 eV, which is 90% of their mean size, though those over 0.2 eV had the right sign in 93% of pairs. The only three in oxides (Ga₂O₃ and ZnO) were all about 0.4 eV too shallow (34 to 71% of their depth). HSE06's gaps of GaN and AlN are 8% too narrow, and the other hybrids' 5 to 16% too wide. Oxides' gaps may be further off.", "relaxation_energies": "Missed. 20 were too large by 0.17 eV on average (53% of the measured mean), as an offset and not a factor, and the other hybrids' were larger still. In GaN about 0.07 eV of that comes from how the measured ones are defined. Changes within a host were good to 28%, and those over 0.1 eV had the right sign in 96% of pairs. Ten phonon energies were 37% too low, largely as they leave out the ions beyond the cell.", "light": "Missed. All 16 energies were too low, by 0.45 eV on average (17%; DD-r²SCAN's missed by 12% and HISS's by 11%) and by up to 1.3 in ZnO, though changes over 0.2 eV within a host all had the right sign. Ten widths in GaN were within 11% on average, but their order was unreliable.", "cross_sections": "Missed badly. 30 of 44 got a value. The 16 that release under three times their relaxation energy were off by a median factor of 10, and by up to 10⁵. The other 14 were off by a median factor of about 6,000, and by up to 10¹⁰ or more, nearly all too low, as were all 7 at attractive centres.", "barriers": "Missed. The cross-sections' own had a value for only 11, which missed by 0.02 eV on average, or as much as their size. Of the 16 classical barriers on the curves, 8 were under 0.1 eV, and the rest were 0.12 to 2.3 eV. So a high barrier or a small cross-section here doesn't show that the real capture is slow."}, "known_error": "A random sample, of 69 levels of 25 defects, was repeated in HSE06 in a cell about twice as large, at one k-point. In gaps over 2 eV the levels moved by 0.3% of the gap on average, the relaxation energies by 1.5% of their mean and the barriers by 5% of theirs. In narrower gaps those were 1.3%, 7% and 27%, the last mostly in a few cases. Cross-sections typically moved under twofold, but at worst by over 10⁵ (in Ge). By the later, fuller set of those repeats, about one in nine distances between the minima, and one in seven Huang–Rhys factors, moved by 10% or more. Searching 26 crossings in all coordinates changed their barriers by about 20% of their mean, and lowered 5 by over 0.1 eV. In a small cell, VASP's HSE06 repeated 172 sums of the two relaxation energies to 0.3% of their mean in the wider gaps, and to 0.5% in the narrower. In one more it ended in another electronic state, and was 55% higher. A barrier that rests on an extended curve is rough. Searching 61 defects again, with three times the random moves, found a lower state at 7 of their 183 stable charges (4%).", "definitions": "Q is the mass-weighted distance along the straight line from the higher charge's minimum (x = 0) to the lower's (x = 1). A charge's relaxation energy is its energy at the other's structure above its own minimum. Its phonon energy is from the cell's curvature along Q about that minimum, and its Huang–Rhys factor counts the phonons in its relaxation. A barrier on the curves is the least classical energy at which the two states meet, with the carrier at its band's edge. Tunnelling or a crossing off the line can make a real activation energy far lower, and a repulsive centre's field adds to it. Marcus's is (released − λ)²/4λ, for the mean relaxation energy λ, where the two are within twofold. A capture is inverted if it releases more than the final charge's relaxation energy. Light's energies are vertical ones, between the level and that band's edge. They're given where they lie in the gap and both charges keep the carrier on the defect, and don't show that it glows. A width is at half height, for a Gaussian. It takes one vibration along the line for all those in the cell, and so is narrower than they would give wherever soft and stiff ones both take part. A cross-section is for direct capture by many phonons alone, into one final structure, and is the coefficient over √(3kT/m), with the density-of-states mass. It leaves out capture through excited or hydrogen-like states, other vibrations, Auger capture and light, so a real one can be far larger. The carrier is taken to be in its band, though many oxides trap holes by themselves. A host's atom between the sites, with an empty site beside it, has sometimes just swung aside by about 1 Å, with its bonds whole. A small v is a vacancy.", "notes_with_values_in_HSE06_unless_they_name_another_method": ["In this host HSE06 traps a hole with no defect, about 0.11 eV from its band's edge. So a defect binds one only by as much as its level is deeper than that.", "Some of these results are doubtful; see the notes after them."], "band_gap_eV": {"HSE06": 5.72, "DD-r²SCAN": 6.58, "HISS": 6.58, "r²SCAN": 4.59}, "level_above_valence_band_eV": {"HSE06": 5.75, "DD-r²SCAN": 6.29, "HISS": 6.53, "r²SCAN": 4.87}, "distance_between_the_minima_u½Å": {"HSE06": 2.31, "DD-r²SCAN": 2.4, "HISS": 2.52, "r²SCAN": 2.05}, "longest_move_of_an_atom_Å": {"HSE06": 0.15, "DD-r²SCAN": 0.15, "HISS": 0.16, "r²SCAN": 0.14}, "part_of_each_relaxation_energy_from_ions_beyond_the_cell_eV": 0.28, "states": [{"charge": -1, "net_spin_μB": 1, "structure_in_HSE06": "One F lies 0.51 Å from a 3-fold site of O, with 1 H at 2.14 Å, 3 Hf at 2.18 to 2.27 Å and 6 O at 2.51 to 2.74 Å. One H lies between the sites, with 2 Hf at 2.00 to 2.05 Å, 1 F at 2.14 Å and 3 O at 2.20 to 2.26 Å. Those two atoms are 2.14 Å apart.", "relaxation_energy_eV": {"HSE06": 0.83, "DD-r²SCAN": 0.89, "HISS": 0.94, "r²SCAN": 0.64}, "phonon_energy_meV": {"HSE06": 27, "DD-r²SCAN": 28, "HISS": 28, "r²SCAN": 24}, "Huang_Rhys_factor": {"HSE06": 23.0, "DD-r²SCAN": 25.0, "HISS": 27.0, "r²SCAN": 18.0}}, {"charge": -2, "net_spin_μB": 0, "structure_in_HSE06": "One F lies 0.51 Å from a 3-fold site of O, with 1 H at 2.15 Å, 3 Hf at 2.18 to 2.26 Å and 6 O at 2.50 to 2.68 Å. One H lies between the sites, with 2 Hf at 2.00 to 2.04 Å, 1 F at 2.15 Å and 3 O at 2.22 to 2.26 Å. Those two atoms are 2.15 Å apart.", "relaxation_is_a_rough_one_from_an_extended_curve_in": "HSE06, DD-r²SCAN, HISS and r²SCAN", "relaxation_energy_eV": {"HSE06": 0.64, "DD-r²SCAN": 0.71, "HISS": 0.76, "r²SCAN": 0.49}, "phonon_energy_meV": {"HSE06": 27, "DD-r²SCAN": 28, "HISS": 28, "r²SCAN": 22}, "Huang_Rhys_factor": {"HSE06": 16.0, "DD-r²SCAN": 19.0, "HISS": 20.0, "r²SCAN": 13.0}}], "electron_capture": {"reaction": "F_O–H_i(-1) + e⁻ → F_O–H_i(-2)", "centre": "repulsive", "energy_released_eV": {"HSE06": -0.03, "DD-r²SCAN": 0.29, "HISS": 0.05, "r²SCAN": -0.28}, "barrier_on_the_curves_eV": {"DD-r²SCAN": 0.07}, "Marcus's_barrier_eV": {"HSE06": 0.2, "DD-r²SCAN": 0.08, "HISS": 0.19, "r²SCAN": 0.32}, "absorbed_light_that_frees_the_carrier_eV": {"HSE06": 0.8, "DD-r²SCAN": 1.17, "HISS": 0.99, "r²SCAN": 0.36}, "direct_multiphonon_cross_section_at_300_K_cm²": {"HSE06": 1.5e-19, "DD-r²SCAN": 3.6e-17, "HISS": 3e-19, "r²SCAN": 4.1e-22}, "its_range_among_the_hybrids_in_decades": 2.4, "in_HSE06": {"coupling_eV_per_u½Å": 0.058, "coupling_taken_at": "F_O–H_i(-2)", "Sommerfeld_factor_at_300_K": 0.009, "coefficient_at_300_K_cm³_per_s": 1.4e-12, "cross_section_cm²": {"150 K": 2.8e-22, "450 K": 2e-18}, "its_activation_energy_near_300_K_eV": 0.19}}, "hole_capture": {"reaction": "F_O–H_i(-2) + h⁺ → F_O–H_i(-1)", "centre": "attractive", "energy_released_eV": {"HSE06": 5.75, "DD-r²SCAN": 6.29, "HISS": 6.53, "r²SCAN": 4.87}, "barrier_on_the_curves_eV": {"HSE06": "over 2.5", "DD-r²SCAN": "over 2.5", "HISS": "over 2.5", "r²SCAN": "over 2.5"}, "Marcus's_barrier_eV": {"HSE06": "over 2.5", "DD-r²SCAN": "over 2.5", "HISS": "over 2.5", "r²SCAN": "over 2.5"}, "emitted_light_eV": {"HSE06": 4.92, "DD-r²SCAN": 5.41, "HISS": 5.59, "r²SCAN": 4.23}, "its_width_at_0_K_eV": {"HSE06": 0.49, "DD-r²SCAN": 0.49, "HISS": 0.5, "r²SCAN": 0.46}, "doubts_on_the_cross_section": "In HSE06 the capture releases over three times its relaxation energy, where one vibration gives far too little, and other routes usually take over. An attractive centre often captures much faster through its hydrogen-like states.", "direct_multiphonon_cross_section_at_300_K_cm²": {"HSE06": "under 1e-24", "DD-r²SCAN": "under 1e-24", "HISS": "under 1e-24", "r²SCAN": "under 1e-24"}, "in_HSE06": {"coupling_eV_per_u½Å": 0.0043, "coupling_taken_at": "F_O–H_i(-2)", "Sommerfeld_factor_at_300_K": 30.0}}, "agreement_between_methods": {"the_level_lies": {"outside the gap": "HSE06 and r²SCAN", "in the gap's upper half": "DD-r²SCAN and HISS"}, "the_lower_barrier_on_the_curves_is": {"the electron's": "HSE06, DD-r²SCAN, HISS and r²SCAN"}, "the_electron's_capture_is": {"not inverted": "HSE06, DD-r²SCAN, HISS and r²SCAN"}, "the_hole's_capture_is": {"inverted": "HSE06, DD-r²SCAN, HISS and r²SCAN"}, "range_of_λ_among_the_hybrids_as_percent_of_its_mean": 15}, "atoms_in_HSE06": {"orbital_that_takes_the_carrier": "By Löwdin's projections at x = 0.5 and one k-point, which can make like atoms differ, it has 25% on Hf7 (mostly d), 23% on Hf3 (mostly d) and 17% on Hf8 (mostly d), and 12% on the half of the atoms that is furthest from the defect.", "bonds_and_near_distances_that_change_most_Å_from_-1_to_-2": ["Hf3–Hf7 3.25 → 3.14", "O9–Hf7 2.198 → 2.283", "Hf8–O13 2.157 → 2.237", "Hf6–O8 2.141 → 2.068", "O8–Hf7 2.242 → 2.303", "O11–Hf8 2.252 → 2.309", "O5–Hf3 2.176 → 2.230"], "columns": "atom | place at x = 0, in Å from the defect's middle | move to x = 1, in Å | moments at x = 0 and 1, in μB | Bader charges likewise", "nearest_atoms": ["F1 | 0.65 -0.40 -0.75 | -0.01 -0.01 -0.01 | 0.01 0.00 | -0.82 -0.82", "H1 | -0.65 0.40 0.75 | 0.03 -0.01 0.03 | 0.00 0.00 | -0.55 -0.55", "Hf1 | -0.85 -1.55 0.34 | 0.01 0.00 0.01 | 0.00 0.00 | 2.72 2.71", "Hf2 | -1.23 0.56 2.71 | 0.00 -0.01 0.01 | 0.00 0.00 | 2.71 2.70", "Hf3 | 2.24 1.01 -0.21 | 0.05 -0.03 0.04 | 0.27 0.00 | 2.58 2.45", "O1 | -2.59 -0.54 1.21 | -0.01 0.00 -0.01 | 0.00 0.00 | -1.40 -1.40", "O2 | -1.96 2.10 1.40 | 0.00 -0.01 0.00 | 0.00 0.00 | -1.40 -1.41", "O3 | -0.21 -1.17 2.30 | -0.05 -0.04 0.03 | 0.00 0.00 | -1.35 -1.35", "Hf4 | -0.38 0.62 -2.49 | 0.01 0.00 0.01 | 0.00 0.00 | 2.78 2.77", "O4 | 0.81 -0.89 -3.20 | 0.01 0.00 -0.01 | 0.00 0.00 | -1.35 -1.36", "O5 | 1.34 1.64 -2.09 | 0.01 -0.01 0.00 | 0.00 0.00 | -1.37 -1.37", "O6 | -1.83 -0.51 -1.41 | 0.00 0.01 0.00 | 0.00 0.00 | -1.41 -1.42", "Hf5 | -2.99 0.99 -0.21 | 0.00 0.00 0.00 | 0.00 0.00 | 2.77 2.76", "O7 | 0.86 -2.68 0.52 | -0.02 -0.02 0.01 | 0.00 0.00 | -1.36 -1.36", "O8 | 2.54 -0.50 1.24 | -0.14 -0.02 0.03 | 0.05 0.00 | -1.47 -1.44", "Hf6 | 1.64 -2.05 2.41 | -0.01 -0.01 0.01 | 0.03 0.00 | 2.75 2.73", "Hf7 | 4.26 -1.50 0.21 | -0.01 0.07 0.05 | 0.24 0.00 | 2.60 2.34", "O9 | 3.62 -3.03 -1.22 | -0.01 0.00 -0.01 | 0.01 0.00 | -1.41 -1.41", "Hf8 | 3.84 0.58 2.77 | -0.01 0.00 -0.09 | 0.12 0.00 | 2.70 2.51", "O10 | 5.56 -0.12 -0.61 | 0.06 -0.05 -0.05 | 0.03 0.00 | -1.37 -1.36", "O11 | 2.77 2.13 4.00 | -0.01 0.01 -0.01 | 0.00 0.00 | -1.41 -1.41", "O12 | 5.01 -0.94 2.09 | -0.02 -0.07 0.06 | 0.02 0.00 | -1.38 -1.37", "O13 | 4.61 -0.09 4.67 | 0.01 -0.01 -0.01 | 0.00 0.00 | -1.36 -1.36"]}, "curves_in_HSE06": {"columns": "x | Q in u½Å | the cell's energy in eV above its own minimum, of F_O–H_i(-1) | of F_O–H_i(-2). Brackets mark a point that the curve leaves out, as one charge's electrons are changing their state there or before it, and a dash one that wasn't obtained.", "points": ["-3.12 | -7.21 | (3.752) | –", "-1.25 | -2.89 | (0.370) | (0.672)", "-0.52 | -1.21 | 0.115 | (0.506)", "0.00 | 0.00 | 0.000 | (0.321)", "0.25 | 0.58 | 0.031 | 0.206", "0.50 | 1.16 | 0.130 | 0.101", "0.75 | 1.73 | 0.300 | 0.027", "1.00 | 2.31 | 0.548 | 0.000", "1.57 | 3.64 | 1.424 | 0.171", "2.06 | 4.76 | 2.522 | 0.621", "2.56 | 5.92 | 3.996 | 1.414", "3.07 | 7.10 | 5.890 | 2.612"]}, "repeats": {"HSE06_in_96_sites_at_one_k_point": {"level_above_valence_band_eV": 5.76, "distance_u½Å": 2.41, "relaxation_energies_eV": [0.85, 0.66], "barriers_eV": {"electron": 0.21, "hole": "over 2.5"}}}, "host_crystal": {"primitive_cell_Å": ["5.1136 0.0000 -0.0068", "0.0000 5.1816 0.0000", "-0.8647 0.0000 5.2237"], "supercell_matrix": [[-1, 2, -1], [1, 2, 1], [2, -1, -1]], "nearest_image_Å": 12.4, "means_over_directions_in_r²SCAN": {"optical_permittivity": 4.55, "static_permittivity": 17.6, "mean_longitudinal_optical_phonon_meV": 83}, "masses_of_one_band_and_valley_in_HSE06": {"electron": {"density_of_states": 1.6, "harmonic_mean": 1.3}, "hole": {"density_of_states": 3.1, "harmonic_mean": 2.7}}}, "notes_on_the_results": {"notes_with_values_in_HSE06_unless_they_name_another_method": ["F_O–H_i(-1) is never the lowest charge (a negative U), by at least 0.11 eV: 0 and -2 are equal at 5.54 eV from the valence band's edge, though their lowest states and its own aren't all on one kind of site.", "This F_O–H_i(-2) lies 0.32 eV above the lowest that was found at that charge, which lies on site 1 of O's 2 kinds (4 Hf at a mean 2.20 Å in the crystal). The level between the two charges' lowest states, which needs a change of site, is at 5.43 eV from the valence band's edge.", "In HSE06 and r²SCAN the level lies outside the gap, so one of the two charges would give up its carrier to a band."]}, "run_times": ["HSE06 relaxation and search for lower electronic states in our DFT code, 4 runs (145 atoms): 42 to 48 s each on one H200.", "HSE06 in our DFT code: both charges' relaxations, the points of both curves, and the searches for lower electronic states, 2 runs (97 to 145 atoms): 200 to 256 s each on one H200.", "HSE06 relaxation of the perfect supercell, and band edges in the primitive cell, in our DFT code, 2 runs (96 to 144 atoms): 12 to 19 s each on one H200.", "HSE06 electron–phonon couplings with the band edges in our DFT code (145 atoms): 77 s on one H200.", "DD-r²SCAN in our DFT code: both charges' relaxations, the points of both curves, and the searches for lower electronic states (145 atoms): 333 s on one H200.", "DD-r²SCAN relaxation of the perfect supercell, and band edges in the primitive cell, in our DFT code (144 atoms): 26 s on one H200.", "HISS in our DFT code: both charges' relaxations, the points of both curves, and the searches for lower electronic states (145 atoms): 363 s on one H200.", "HISS relaxation of the perfect supercell, and band edges in the primitive cell, in our DFT code (144 atoms): 49 s on one H200.", "r²SCAN in our DFT code: both charges' relaxations, the points of both curves, and the searches for lower electronic states (145 atoms): 1,005 s on 32 vCPUs (AMD EPYC).", "r²SCAN relaxation of the perfect supercell, and band edges in the primitive cell, in our DFT code (144 atoms): 21 s on 32 vCPUs (AMD EPYC)."]}